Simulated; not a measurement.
{"formula": "MgIr5", "space_group": "R32", "property": "orbital make-up of the electronic states", "method": {"name": "r²SCAN, with Löwdin's projections of the states", "program": "our DFT code", "known_error": "In our tests on 61 crystals, our DFT code and VASP agreed within 0.05 eV on a centre and 1 point on a share nine times in ten, but another choice of orbitals often changes a share by 10 to 60% of itself, and typically moves a centre by 0.1 eV, or by 0.3 for an early metal's d and 0.7 for a metal's p."}, "notes": ["Our DFT code projects the states on free atoms' orbitals, made orthogonal by Löwdin's method, and our own script averages over energy, so counts and shares are approximate.", "A shell's centre is the mean energy of the middle 80% of its filled states, over all its element's atoms, and its marks are the means around their 10% and 90% points. Its count includes its share of the bonds, so a formally empty shell has one too.", "Energies are from the Fermi level, and states are counted down to −12 eV. A shell may have gaps between its marks, so its centre is a mean and needn't be a level. Weight in a distant band can pull a mark far out, and the centre too.", "Densities of states are of both spins, and are converged to about 5%, except beside narrow peaks and in dips. Those at the Fermi level are averaged over about 0.1 eV, so beside a steep edge they take in its tail.", "The rest of the states lies in shells that aren't named, such as most elements' outer s, or in no orbital, as between the atoms. Most metals' empty p shells aren't projected on, so their neighbours' counts and shares take in part of that weight.", "These states are calculated without spin–orbit coupling, which would split Ir 5d."], "values": {"filled_shells": {"Ir 5d": {"electrons_per_atom": 8.0, "centre_eV": -3.74, "lower_mark_eV": -6.5, "upper_mark_eV": -1.0}}, "states_at_the_fermi_level_per_eV_per_atom": 1.17, "mean_states_per_eV_per_atom_in_ranges_from_the_fermi_level": {"−1.5 to 0 eV": 0.74, "−0.3 to 0 eV": 0.92, "0 to 0.3 eV": 0.99, "0 to 1.5 eV": 0.84}, "shares_at_the_fermi_level_percent": {"Ir 5d": 93, "the rest": 7}, "states_at_the_fermi_level_per_eV_per_atom_of_its_element": {"Ir 5d": 1.31}}, "structure": {"cell": {"a": 4.76, "c": 13.159}, "sites": [["Mg", "3a", 0, 0, 0], ["Ir", "6c", 0, 0, 0.329], ["Ir", "9e", 0.3314, 0, 0.5]], "relaxed_in": "r²SCAN", "starting_structure": "a calculated one from the Alexandria database"}, "ground_state": {"method": "r²SCAN", "program": "our DFT code", "energy_above_hull_meV_per_atom": 95, "magnetic_order": "none"}, "notes_on_the_results": {"notes": ["Within 1.5 eV of the Fermi level the density of states, per eV and atom and averaged over about 0.1 eV, is highest (1.31) at +0.50 eV. It stays above half of that from −0.58 to +1.03 eV. Within 1.5 eV of the Fermi level it is lowest (0.37) at the upper end of that range."]}, "run_times": {"this_property": ["Our DFT code, r²SCAN single point with density of states (6 atoms, 9×9×9 k-mesh, 17×17×17 k-mesh for the density of states): 29 s on 16 vCPUs (Intel Xeon)."]}}